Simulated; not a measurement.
{"material": "monolayer HfS₂ on Ir(100)", "family": "contacts to monolayer semiconductors", "design": {"channel": "HfS2", "contact": "Ir", "face": "(100)"}, "system": "monolayer HfS₂ on Ir(100)", "channel": "HfS₂", "contact": "Ir", "contact_structure": "fcc", "contact_face": "(100)", "method": "One unstrained sheet on a slab of the contact, relaxed in r²SCAN+rVV10 by our DFT code, with 0.1 eV of Gaussian smearing, from a structure that the learned potential PET-MAD had chosen and relaxed. The free sheet's HSE06 band edges, with spin–orbit shifts from r²SCAN in VASP, are placed by the electrostatic potential at the sheet's innermost atoms. The values are the cells' weighted mean.", "check_against_measurements": {"summary": "Against published spectra of 18 monolayers on clean conductors (such as those of Bruix et al.), hole barriers were 0.20 eV off (root mean square, and 0.64 at worst), and the change from one channel to another 0.13 eV off, while three monolayer transistors' electron barriers (Xing et al. and Liu et al.) were 0.16 to 0.63 eV under the calculated ones. The change from one contact to another is much less sure: in those spectra it was 0.23 eV off, no better than predicting no change (0.20), and in devices, mostly of thicker flakes that were calculated as one sheet, it was 0.34 eV off against 0.42, a gain that rests on one laboratory's series, with only 5 of 14 large calculated changes measured at half their size or more. One more measured contact gave no result, as its relaxation didn't settle. A later comparison, with one spectrum each of MoSSe, WSSe, PtTe₂, phosphorene, arsenene and PbI₂ (such as that of Sakano et al.), was worse: their hole barriers were 0.38 eV off (0.73 for phosphorene), and a change of channel 0.41 eV, against 0.73 for predicting none. Beyond those, only the dichalcogenides of Mo and W, PtSe₂, InSe and GaSe were compared. The other properties, the metallic compounds and most of the other contacts weren't.", "properties": {"electron barrier": {"bar": "missed, with an error of 0.23 eV in a change of contact in spectra, against 0.20 for predicting no change, though it met the bar in devices and, over all the spectra, for a change of channel", "least_change_taken_as_resolved": "0.45 eV"}, "hole barrier": {"bar": "missed, with an error of 0.23 eV in a change of contact in spectra, against 0.20 for predicting no change, though it met the bar in devices and, over all the spectra, for a change of channel", "least_change_taken_as_resolved": "0.45 eV"}}, "failed": {"a barrier's change between two contacts, against spectra": "an error in a change of 0.23 eV, against a bar of 0.40 and 0.20 for predicting no change, though it beat that against devices"}}, "limits": "This is an ideal, clean and static contact to an undoped sheet, unlike a metal that is evaporated straight onto one. The free sheet's edges are moved rigidly, which leaves out the contact's screening of the gap and the mixing of their states. Barriers read from transistors can be far lower. Only pure Fe, Co and Ni have spin, and no charge density wave is looked for. The sheet can shift one thin slab's work function by up to about 0.3 eV.", "notes": ["a spacing that is marked as unreliable counted the atoms within 0.9 Å of the sheet's lowest, and the one beside it is of its whole lowest plane"], "caution": "Some of these results are doubtful; see the notes after them.", "definitions": "The electron barrier is the sheet's conduction edge less the Fermi level, and the hole barrier the Fermi level less its valence edge. The spacing is between the two facing planes of atoms. The work of separation parts the two without letting either relax.", "free_sheet": {"structure": "1T", "lattice_A": [3.633, 3.633], "ionisation_energy_eV": 6.946, "electron_affinity_eV": 4.893}, "values": {"electron_barrier_eV": 0.69, "hole_barrier_eV": 1.363, "work_function_of_slab_underside_eV": 5.749, "vacuum_level_change_on_adding_sheet_eV": -0.634, "rigid_work_of_separation_J_per_m2": 2.16, "spacing_between_outer_planes_A": 2.145}, "cells": [{"contact_thickness": "5 planes", "contact_strains": [0.0428, -0.0408], "area_A2": 102.89, "weight": 0.5, "values": {"electron_barrier_eV": 0.69, "hole_barrier_eV": 1.364, "work_function_of_slab_underside_eV": 5.762, "vacuum_level_change_on_adding_sheet_eV": -0.648, "rigid_work_of_separation_J_per_m2": 2.131, "spacing_between_outer_planes_A": 2.148}, "largest_force_eV_per_A": 0.03, "structure_from_learned_potential": {"cell_A": [[0.0, 6.293, 0.0], [-16.35, -3.146, 0.0], [0.0, 0.0, 26.939]], "symbols": ["Hf", "S", "S", "Hf", "S", "S", "Hf", "S", "S", "Hf", "S", "S", "Hf", "S", "S", "Hf", "S", "S", "Hf", "S", "S", "Hf", "S", "S", "Hf", "S", "S", "Ir", "Ir", "Ir", "Ir", "Ir", "Ir", "Ir", "Ir", "Ir", "Ir", "Ir", "Ir", "Ir", "Ir", "Ir", "Ir", "Ir", "Ir", "Ir", "Ir", "Ir", "Ir", "Ir", "Ir", "Ir", "Ir", "Ir", "Ir", "Ir", "Ir", "Ir", "Ir", "Ir", "Ir", "Ir", "Ir", "Ir", "Ir", "Ir", "Ir", "Ir", "Ir", "Ir", "Ir", "Ir", "Ir", "Ir", "Ir", "Ir", "Ir", "Ir", "Ir", "Ir", "Ir", "Ir", "Ir", "Ir", "Ir", "Ir", "Ir", "Ir", "Ir", "Ir", "Ir", "Ir", "Ir", "Ir", "Ir", "Ir", "Ir"], "positions_A": [[-25.088, 2.387, 18.216], [-25.434, 4.66, 19.122], [-23.134, 3.348, 16.77], [-21.539, 2.41, 18.465], [-21.736, 4.529, 19.804], [-19.791, 3.501, 16.932], [-23.333, 5.504, 18.062], [-23.46, 7.552, 19.689], [-21.393, 6.655, 16.909], [-18.082, 2.32, 18.395], [-18.036, 4.383, 19.933], [-16.356, 3.394, 16.95], [-19.792, 5.517, 18.516], [-19.814, 7.608, 19.939], [-18.063, 6.476, 16.911], [-14.54, 2.382, 18.474], [-14.173, 4.608, 19.463], [-13.238, 3.301, 16.485], [-16.295, 5.451, 18.489], [-16.264, 7.582, 19.896], [-14.868, 6.704, 16.836], [-10.847, 2.566, 17.218], [-10.904, 4.483, 18.905], [-8.587, 3.622, 16.535], [-12.63, 5.661, 17.323], [-12.379, 7.614, 18.966], [-10.347, 6.506, 16.455], [-2.336, 4.951, 14.569], [-1.197, 2.493, 14.636], [0.007, 0.02, 14.637], [-4.672, 3.603, 14.637], [-3.506, 1.091, 14.65], [-6.997, 2.255, 14.57], [-5.881, -0.212, 14.63], [-10.534, 3.356, 14.59], [-9.323, 0.926, 14.556], [-8.185, -1.572, 14.56], [-12.79, 1.927, 14.695], [-11.705, -0.509, 14.694], [-15.184, 0.679, 14.594], [-13.998, -1.756, 14.635], [-1.752, 0.562, 12.735], [-0.584, 4.383, 12.735], [-15.766, -1.236, 12.735], [-4.087, -0.787, 12.735], [-2.92, 3.034, 12.735], [-6.423, 4.158, 12.735], [-5.255, 1.686, 12.735], [-9.926, -1.011, 12.735], [-8.759, 2.809, 12.735], [-7.591, 0.337, 12.735], [-12.262, 3.933, 12.735], [-11.094, 1.461, 12.735], [-14.598, 2.585, 12.735], [-13.43, 0.112, 12.735], [-1.168, 2.472, 10.786], [0.0, 6.293, 10.786], [-15.182, 0.674, 10.786], [-3.504, 1.124, 10.786], [-2.336, 4.944, 10.786], [-5.839, -0.225, 10.786], [-4.671, 3.596, 10.786], [-9.343, 0.899, 10.786], [-8.175, -1.573, 10.786], [-7.007, 2.248, 10.786], [-11.678, -0.45, 10.786], [-10.51, 3.371, 10.786], [-14.014, -1.798, 10.786], [-12.846, 2.023, 10.786], [-0.584, 4.383, 8.833], [-15.766, -1.236, 8.833], [-14.598, 2.585, 8.833], [-2.92, 3.034, 8.833], [-1.752, 0.562, 8.833], [-5.255, 1.686, 8.833], [-4.087, -0.787, 8.833], [-8.759, 2.809, 8.833], [-7.591, 0.337, 8.833], [-6.423, 4.158, 8.833], [-11.094, 1.461, 8.833], [-9.926, -1.011, 8.833], [-13.43, 0.112, 8.833], [-12.262, 3.933, 8.833], [0.0, 0.0, 7.0], [-15.182, 0.674, 7.0], [-14.014, -1.798, 7.0], [-2.336, 4.944, 7.0], [-1.168, 2.472, 7.0], [-4.671, 3.596, 7.0], [-3.504, 1.124, 7.0], [-8.175, -1.573, 7.0], [-7.007, 2.248, 7.0], [-5.839, -0.225, 7.0], [-10.51, 3.371, 7.0], [-9.343, 0.899, 7.0], [-12.846, 2.023, 7.0], [-11.678, -0.45, 7.0]]}, "structure_after_dft": {"cell_A": [[0.0, 6.293, 0.0], [-16.35, -3.146, 0.0], [0.0, 0.0, 26.939]], "symbols": ["Hf", "S", "S", "Hf", "S", "S", "Hf", "S", "S", "Hf", "S", "S", "Hf", "S", "S", "Hf", "S", "S", "Hf", "S", "S", "Hf", "S", "S", "Hf", "S", "S", "Ir", "Ir", "Ir", "Ir", "Ir", "Ir", "Ir", "Ir", "Ir", "Ir", "Ir", "Ir", "Ir", "Ir", "Ir", "Ir", "Ir", "Ir", "Ir", "Ir", "Ir", "Ir", "Ir", "Ir", "Ir", "Ir", "Ir", "Ir", "Ir", "Ir", "Ir", "Ir", "Ir", "Ir", "Ir", "Ir", "Ir", "Ir", "Ir", "Ir", "Ir", "Ir", "Ir", "Ir", "Ir", "Ir", "Ir", "Ir", "Ir", "Ir", "Ir", "Ir", "Ir", "Ir", "Ir", "Ir", "Ir", "Ir", "Ir", "Ir", "Ir", "Ir", "Ir", "Ir", "Ir", "Ir", "Ir", "Ir", "Ir", "Ir"], "positions_A": [[-25.242, 2.347, 18.325], [-25.431, 4.702, 18.98], [-23.13, 3.162, 16.751], [-21.617, 2.378, 18.555], [-21.886, 4.57, 19.66], [-19.85, 3.494, 16.941], [-23.413, 5.449, 17.626], [-23.51, 7.455, 19.598], [-21.341, 6.686, 16.892], [-18.11, 2.289, 18.297], [-18.077, 4.34, 19.913], [-16.378, 3.434, 16.95], [-19.844, 5.474, 18.551], [-19.825, 7.59, 19.916], [-18.08, 6.416, 16.933], [-14.552, 2.362, 18.476], [-14.205, 4.594, 19.447], [-13.313, 3.28, 16.443], [-16.323, 5.459, 18.544], [-16.306, 7.6, 19.881], [-14.92, 6.705, 16.839], [-10.89, 2.536, 17.155], [-11.017, 4.446, 18.923], [-8.744, 3.785, 16.536], [-12.67, 5.646, 17.261], [-12.414, 7.59, 18.935], [-10.373, 6.473, 16.437], [-2.33, 4.952, 14.545], [-1.203, 2.494, 14.603], [-0.01, 0.017, 14.622], [-4.676, 3.593, 14.614], [-3.507, 1.088, 14.623], [-6.996, 2.252, 14.572], [-5.863, -0.202, 14.586], [-10.533, 3.348, 14.56], [-9.276, 0.95, 14.592], [-8.17, -1.576, 14.527], [-12.783, 1.895, 14.687], [-11.726, -0.529, 14.65], [-15.195, 0.669, 14.581], [-14.034, -1.739, 14.622], [-1.752, 0.562, 12.732], [-0.584, 4.383, 12.732], [-15.766, -1.236, 12.732], [-4.087, -0.787, 12.732], [-2.92, 3.034, 12.732], [-6.423, 4.158, 12.732], [-5.255, 1.686, 12.732], [-9.926, -1.011, 12.732], [-8.759, 2.809, 12.732], [-7.591, 0.337, 12.732], [-12.262, 3.933, 12.732], [-11.094, 1.461, 12.732], [-14.598, 2.585, 12.732], [-13.43, 0.112, 12.732], [-1.168, 2.472, 10.802], [0.0, 6.293, 10.802], [-15.182, 0.674, 10.802], [-3.504, 1.124, 10.802], [-2.336, 4.944, 10.802], [-5.839, -0.225, 10.802], [-4.671, 3.596, 10.802], [-9.343, 0.899, 10.802], [-8.175, -1.573, 10.802], [-7.007, 2.248, 10.802], [-11.678, -0.45, 10.802], [-10.51, 3.371, 10.802], [-14.014, -1.798, 10.802], [-12.846, 2.023, 10.802], [-0.584, 4.383, 8.851], [-15.766, -1.236, 8.851], [-14.598, 2.585, 8.851], [-2.92, 3.034, 8.851], [-1.752, 0.562, 8.851], [-5.255, 1.686, 8.851], [-4.087, -0.787, 8.851], [-8.759, 2.809, 8.851], [-7.591, 0.337, 8.851], [-6.423, 4.158, 8.851], [-11.094, 1.461, 8.851], [-9.926, -1.011, 8.851], [-13.43, 0.112, 8.851], [-12.262, 3.933, 8.851], [0.0, 0.0, 7.032], [-15.182, 0.674, 7.032], [-14.014, -1.798, 7.032], [-2.336, 4.944, 7.032], [-1.168, 2.472, 7.032], [-4.671, 3.596, 7.032], [-3.504, 1.124, 7.032], [-8.175, -1.573, 7.032], [-7.007, 2.248, 7.032], [-5.839, -0.225, 7.032], [-10.51, 3.371, 7.032], [-9.343, 0.899, 7.032], [-12.846, 2.023, 7.032], [-11.678, -0.45, 7.032]]}}, {"contact_thickness": "6 planes", "contact_strains": [0.0428, -0.0408], "area_A2": 102.89, "weight": 0.5, "values": {"electron_barrier_eV": 0.69, "hole_barrier_eV": 1.363, "work_function_of_slab_underside_eV": 5.736, "vacuum_level_change_on_adding_sheet_eV": -0.621, "rigid_work_of_separation_J_per_m2": 2.19, "spacing_between_outer_planes_A": 2.143}, "largest_force_eV_per_A": 0.015, "structure_from_learned_potential": {"cell_A": [[0.0, 6.293, 0.0], [-16.35, -3.146, 0.0], [0.0, 0.0, 28.874]], "symbols": ["Hf", "S", "S", "Hf", "S", "S", "Hf", "S", "S", "Hf", "S", "S", "Hf", "S", "S", "Hf", "S", "S", "Hf", "S", "S", "Hf", "S", "S", "Hf", "S", "S", "Ir", "Ir", "Ir", "Ir", "Ir", "Ir", "Ir", "Ir", "Ir", "Ir", "Ir", "Ir", "Ir", "Ir", "Ir", "Ir", "Ir", "Ir", "Ir", "Ir", "Ir", "Ir", "Ir", "Ir", "Ir", "Ir", "Ir", "Ir", "Ir", "Ir", "Ir", "Ir", "Ir", "Ir", "Ir", "Ir", "Ir", "Ir", "Ir", "Ir", "Ir", "Ir", "Ir", "Ir", "Ir", "Ir", "Ir", "Ir", "Ir", "Ir", "Ir", "Ir", "Ir", "Ir", "Ir", "Ir", "Ir", "Ir", "Ir", "Ir", "Ir", "Ir", "Ir", "Ir", "Ir", "Ir", "Ir", "Ir", "Ir", "Ir", "Ir", "Ir", "Ir", "Ir", "Ir", "Ir", "Ir", "Ir", "Ir", "Ir", "Ir", "Ir", "Ir", "Ir"], "positions_A": [[-14.578, 5.31, 20.154], [-14.924, 7.584, 21.058], [-12.624, 6.269, 18.706], [-11.029, 5.331, 20.401], [-11.226, 7.451, 21.738], [-9.281, 6.423, 18.867], [-12.824, 8.427, 19.995], [-12.949, 10.473, 21.625], [-10.883, 9.576, 18.844], [-7.572, 5.242, 20.33], [-7.525, 7.305, 21.868], [-5.845, 6.316, 18.885], [-9.281, 8.439, 20.452], [-9.303, 10.53, 21.874], [-7.552, 9.398, 18.848], [-4.03, 5.303, 20.409], [-3.662, 7.529, 21.398], [-2.726, 6.222, 18.421], [-5.784, 8.374, 20.424], [-5.753, 10.504, 21.832], [-4.358, 9.624, 18.771], [-0.337, 5.488, 19.155], [-0.394, 7.406, 20.842], [1.922, 6.546, 18.472], [-2.12, 8.582, 19.259], [-1.87, 10.536, 20.902], [0.164, 9.428, 18.391], [-2.281, 4.847, 16.631], [-1.193, 2.413, 16.629], [-0.023, -0.016, 16.526], [-4.674, 3.599, 16.529], [-3.487, 1.164, 16.572], [-7.038, 2.268, 16.572], [-5.832, -0.205, 16.572], [-10.512, 3.377, 16.572], [-9.345, 0.864, 16.586], [-8.175, -1.568, 16.506], [-12.837, 2.029, 16.508], [-11.722, -0.438, 16.565], [-15.164, 0.7, 16.492], [-14.025, -1.798, 16.495], [-1.752, 0.562, 14.668], [-0.584, 4.383, 14.668], [-15.766, -1.236, 14.668], [-4.087, -0.787, 14.668], [-2.92, 3.034, 14.668], [-6.423, 4.158, 14.668], [-5.255, 1.686, 14.668], [-9.926, -1.011, 14.668], [-8.759, 2.809, 14.668], [-7.591, 0.337, 14.668], [-12.262, 3.933, 14.668], [-11.094, 1.461, 14.668], [-14.598, 2.585, 14.668], [-13.43, 0.112, 14.668], [-1.168, 2.472, 12.734], [0.0, 6.293, 12.734], [-15.182, 0.674, 12.734], [-3.504, 1.124, 12.734], [-2.336, 4.944, 12.734], [-5.839, -0.225, 12.734], [-4.671, 3.596, 12.734], [-9.343, 0.899, 12.734], [-8.175, -1.573, 12.734], [-7.007, 2.248, 12.734], [-11.678, -0.45, 12.734], [-10.51, 3.371, 12.734], [-14.014, -1.798, 12.734], [-12.846, 2.023, 12.734], [-0.584, 4.383, 10.777], [-15.766, -1.236, 10.777], [-14.598, 2.585, 10.777], [-2.92, 3.034, 10.777], [-1.752, 0.562, 10.777], [-5.255, 1.686, 10.777], [-4.087, -0.787, 10.777], [-8.759, 2.809, 10.777], [-7.591, 0.337, 10.777], [-6.423, 4.158, 10.777], [-11.094, 1.461, 10.777], [-9.926, -1.011, 10.777], [-13.43, 0.112, 10.777], [-12.262, 3.933, 10.777], [0.0, 0.0, 8.835], [-15.182, 0.674, 8.835], [-14.014, -1.798, 8.835], [-2.336, 4.944, 8.835], [-1.168, 2.472, 8.835], [-4.671, 3.596, 8.835], [-3.504, 1.124, 8.835], [-8.175, -1.573, 8.835], [-7.007, 2.248, 8.835], [-5.839, -0.225, 8.835], [-10.51, 3.371, 8.835], [-9.343, 0.899, 8.835], [-12.846, 2.023, 8.835], [-11.678, -0.45, 8.835], [-15.766, -1.236, 7.0], [-14.598, 2.585, 7.0], [-13.43, 0.112, 7.0], [-1.752, 0.562, 7.0], [-0.584, 4.383, 7.0], [-4.087, -0.787, 7.0], [-2.92, 3.034, 7.0], [-7.591, 0.337, 7.0], [-6.423, 4.158, 7.0], [-5.255, 1.686, 7.0], [-9.926, -1.011, 7.0], [-8.759, 2.809, 7.0], [-12.262, -2.36, 7.0], [-11.094, 1.461, 7.0]]}, "structure_after_dft": {"cell_A": [[0.0, 6.293, 0.0], [-16.35, -3.146, 0.0], [0.0, 0.0, 28.874]], "symbols": ["Hf", "S", "S", "Hf", "S", "S", "Hf", "S", "S", "Hf", "S", "S", "Hf", "S", "S", "Hf", "S", "S", "Hf", "S", "S", "Hf", "S", "S", "Hf", "S", "S", "Ir", "Ir", "Ir", "Ir", "Ir", "Ir", "Ir", "Ir", "Ir", "Ir", "Ir", "Ir", "Ir", "Ir", "Ir", "Ir", "Ir", "Ir", "Ir", "Ir", "Ir", "Ir", "Ir", "Ir", "Ir", "Ir", "Ir", "Ir", "Ir", "Ir", "Ir", "Ir", "Ir", "Ir", "Ir", "Ir", "Ir", "Ir", "Ir", "Ir", "Ir", "Ir", "Ir", "Ir", "Ir", "Ir", "Ir", "Ir", "Ir", "Ir", "Ir", "Ir", "Ir", "Ir", "Ir", "Ir", "Ir", "Ir", "Ir", "Ir", "Ir", "Ir", "Ir", "Ir", "Ir", "Ir", "Ir", "Ir", "Ir", "Ir", "Ir", "Ir", "Ir", "Ir", "Ir", "Ir", "Ir", "Ir", "Ir", "Ir", "Ir", "Ir", "Ir", "Ir"], "positions_A": [[-14.731, 5.274, 20.248], [-14.923, 7.628, 20.912], [-12.622, 6.1, 18.677], [-11.115, 5.307, 20.478], [-11.369, 7.5, 21.59], [-9.344, 6.428, 18.86], [-12.906, 8.382, 19.565], [-13.0, 10.388, 21.531], [-10.836, 9.616, 18.818], [-7.599, 5.214, 20.198], [-7.569, 7.266, 21.828], [-5.861, 6.364, 18.871], [-9.337, 8.404, 20.473], [-9.309, 10.526, 21.829], [-7.57, 9.34, 18.846], [-4.039, 5.286, 20.405], [-3.7, 7.52, 21.379], [-2.8, 6.205, 18.375], [-5.81, 8.386, 20.468], [-5.806, 10.53, 21.801], [-4.412, 9.631, 18.767], [-0.376, 5.471, 19.088], [-0.507, 7.376, 20.857], [1.769, 6.715, 18.466], [-2.16, 8.573, 19.194], [-1.904, 10.518, 20.869], [0.132, 9.406, 18.367], [-2.281, 4.824, 16.612], [-1.211, 2.394, 16.584], [-0.022, -0.022, 16.491], [-4.682, 3.589, 16.511], [-3.518, 1.178, 16.554], [-7.04, 2.27, 16.539], [-5.849, -0.209, 16.552], [-10.516, 3.369, 16.542], [-9.347, 0.869, 16.555], [-8.171, -1.562, 16.481], [-12.84, 2.029, 16.5], [-11.705, -0.428, 16.517], [-15.122, 0.721, 16.519], [-14.008, -1.802, 16.456], [-1.752, 0.562, 14.656], [-0.584, 4.383, 14.656], [-15.766, -1.236, 14.656], [-4.087, -0.787, 14.656], [-2.92, 3.034, 14.656], [-6.423, 4.158, 14.656], [-5.255, 1.686, 14.656], [-9.926, -1.011, 14.656], [-8.759, 2.809, 14.656], [-7.591, 0.337, 14.656], [-12.262, 3.933, 14.656], [-11.094, 1.461, 14.656], [-14.598, 2.585, 14.656], [-13.43, 0.112, 14.656], [-1.168, 2.472, 12.735], [0.0, 6.293, 12.735], [-15.182, 0.674, 12.735], [-3.504, 1.124, 12.735], [-2.336, 4.944, 12.735], [-5.839, -0.225, 12.735], [-4.671, 3.596, 12.735], [-9.343, 0.899, 12.735], [-8.175, -1.573, 12.735], [-7.007, 2.248, 12.735], [-11.678, -0.45, 12.735], [-10.51, 3.371, 12.735], [-14.014, -1.798, 12.735], [-12.846, 2.023, 12.735], [-0.584, 4.383, 10.801], [-15.766, -1.236, 10.801], [-14.598, 2.585, 10.801], [-2.92, 3.034, 10.801], [-1.752, 0.562, 10.801], [-5.255, 1.686, 10.801], [-4.087, -0.787, 10.801], [-8.759, 2.809, 10.801], [-7.591, 0.337, 10.801], [-6.423, 4.158, 10.801], [-11.094, 1.461, 10.801], [-9.926, -1.011, 10.801], [-13.43, 0.112, 10.801], [-12.262, 3.933, 10.801], [0.0, 0.0, 8.865], [-15.182, 0.674, 8.865], [-14.014, -1.798, 8.865], [-2.336, 4.944, 8.865], [-1.168, 2.472, 8.865], [-4.671, 3.596, 8.865], [-3.504, 1.124, 8.865], [-8.175, -1.573, 8.865], [-7.007, 2.248, 8.865], [-5.839, -0.225, 8.865], [-10.51, 3.371, 8.865], [-9.343, 0.899, 8.865], [-12.846, 2.023, 8.865], [-11.678, -0.45, 8.865], [-15.766, -1.236, 7.042], [-14.598, 2.585, 7.042], [-13.43, 0.112, 7.042], [-1.752, 0.562, 7.042], [-0.584, 4.383, 7.042], [-4.087, -0.787, 7.042], [-2.92, 3.034, 7.042], [-7.591, 0.337, 7.042], [-6.423, 4.158, 7.042], [-5.255, 1.686, 7.042], [-9.926, -1.011, 7.042], [-8.759, 2.809, 7.042], [-12.262, -2.36, 7.042], [-11.094, 1.461, 7.042]]}}], "notes_on_the_results": {"notes": ["in the first cell, the atoms of the sheet's lowest plane differ in height by 0.5 Å, so the barriers are means over unlike places", "in the second cell, the atoms of the sheet's lowest plane differ in height by 0.5 Å, so the barriers are means over unlike places", "a bond in the sheet has changed by over 10%, so the barriers only say where the free sheet's edges would lie"]}, "run_times": ["starting structure from the learned potential PET-MAD, 2 runs (97 to 111 atoms): 96 to 113 s each on 16 vCPUs (AMD EPYC).", "r²SCAN+rVV10 relaxation in our DFT code, 2 runs (97 to 111 atoms): 632 to 1,103 s each on 60 vCPUs (AMD EPYC).", "r²SCAN+rVV10 single point in our DFT code, 2 runs (97 to 111 atoms): 210 to 213 s each on 60 vCPUs (AMD EPYC).", "r²SCAN+rVV10 single points on the whole and its two parts in our DFT code, 2 runs (97 to 111 atoms): 253 to 316 s each on 60 vCPUs (AMD EPYC)."]}